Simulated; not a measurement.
{"formula": "La3GaSn2", "space_group": "Pnma", "property": "electric field gradients and quadrupole couplings", "method": {"name": "r²SCAN", "program": "dft", "known_error": "In our tests on 74 crystals, none a known magnet or with a U, 83 quadrupole couplings lay typically 10% from the measured ones, but small ones can be far off, and in four salts with nearly degenerate d orbitals Fe's Mössbauer splittings were mostly 1.6 to 3 times too large."}, "notes": ["The gradients are for atoms at rest. Vzz is the tensor's principal value of largest size. A coupling is the size of eQVzz/h, for the isotope's tabulated quadrupole moment Q (Stone, IAEA, INDC(NDS)-0833, 2021). A site's number counts its element's sites in the structure's order.", "Spin–orbit coupling is left out, which can move the gradients at and beside Sn. In our tests it moved some heavy elements' by next to nothing, and Bi's in Bi₂Se₃ by over half.", "The gradients are those of the magnetic state, whose order, uneven filling of the orbitals or slight distortion can give a site a gradient or an asymmetry that the structure's symmetry forbids. Where it makes a site's atoms differ, the largest is given. An NQR line leaves out the hyperfine field of that order, which would split it."], "caution": "Some of these results are doubtful; see the notes after them.", "values": {"sites": {"La1": {"Vzz_1e21_V_per_m2": 2.29, "asymmetry": 0.47, "isotope": "139La", "quadrupole_coupling_size_MHz": 11.4, "highest_NQR_line_MHz": 2.39}, "La2": {"Vzz_1e21_V_per_m2": 3.58, "asymmetry": 0.28, "isotope": "139La", "quadrupole_coupling_size_MHz": 17.8, "highest_NQR_line_MHz": 3.79}, "La3": {"Vzz_1e21_V_per_m2": 8.57, "asymmetry": 0.21, "isotope": "139La", "quadrupole_coupling_size_MHz": 42.7, "highest_NQR_line_MHz": 9.11}, "Ga": {"Vzz_1e21_V_per_m2": -6.07, "asymmetry": 0.18, "Vzz_axis": "at 85° to its shortest bond (to Sn)", "isotope": "69Ga", "quadrupole_coupling_size_MHz": 25.1, "highest_NQR_line_MHz": 12.6}, "Sn1": {"Vzz_1e21_V_per_m2": 13.7, "asymmetry": 0.6}, "Sn2": {"Vzz_1e21_V_per_m2": -12.6, "asymmetry": 0.91}}}, "structure": {"cell": {"a": 12.922, "b": 4.563, "c": 12.655}, "sites": [["La", "4c", 0.0538, 0.25, 0.1191], ["La", "4c", 0.2089, 0.25, 0.7976], ["La", "4c", 0.3808, 0.25, 0.0581], ["Ga", "4c", 0.1372, 0.25, 0.3594], ["Sn", "4c", 0.3052, 0.25, 0.5001], ["Sn", "4c", 0.4804, 0.25, 0.8134]], "relaxed_in": "r²SCAN", "starting_structure": "a calculated one from the Alexandria database"}, "ground_state": {"method": "r²SCAN", "program": "dft", "energy_above_hull_meV_per_atom": 75, "magnetic_order": "antiferromagnetic"}, "notes_on_the_results": {"notes": ["By Löwdin's projections, Ga's p orbital along the axis of Vzz holds 0.94 electrons, and the two across it 0.70 each on average. These counts move charge from anions to cations, so they compare only between sites with like neighbours, and to about 0.03 electron. In our tests such counts followed large changes of a gradient, but not always those of about 10%.", "At La1, La2, La3, Sn1 and Sn2, a coarser mesh of k-points may change the gradient by up to a quarter, or by 0.04 × 10²¹ V/m² where it is small.", "Where the asymmetry is near 1, Vzz's sign and axis say little.", "The remaining notes are on the crystal's structure and ground state.", "DFT often gives a metal weak moments that the real one lacks, so this one's may not be real."]}, "run_times": {"this_property": ["r²SCAN single point with electric field gradients, 2 runs (24 atoms, spin-polarised): 5.7 min (126 k-points) and 13 min (264 k-points) on 16 vCPUs (Intel Xeon).", "r²SCAN single point (24 atoms, 126 k-points, spin-polarised): 6.7 min on 16 vCPUs (Intel Xeon).", "Together these used 6.8 vCPU-hours."]}}